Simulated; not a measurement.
{"formula": "Bi5Nb3O15", "space_group": "Pnc2", "property": "orbital make-up of the electronic states", "method": {"name": "r²SCAN+rVV10, with Löwdin's projections of the states", "program": "our DFT code", "known_error": "In our tests on 61 crystals, our DFT code and VASP agreed within 0.05 eV on a centre and 1 point on a share nine times in ten, but another choice of orbitals often changes a share by 10 to 60% of itself, and typically moves a centre by 0.1 eV, or by 0.3 for an early metal's d and 0.7 for a metal's p."}, "notes": ["Our DFT code projects the states on free atoms' orbitals, made orthogonal by Löwdin's method, and our own script averages over energy, so counts and shares are approximate.", "A shell's centre is the mean energy of the middle 80% of its filled states, over all its element's atoms, and its marks are the means around their 10% and 90% points. Its count includes its share of the bonds, so a formally empty shell has one too.", "What a shell has below the lowest energy that is counted, as in the 2s bands of N, O and F, is left out, so its count can be short.", "Energies are from the valence-band top, and states are counted down to −12 eV, or −17 for Bi 6s. A shell may have gaps between its marks, so its centre is a mean and needn't be a level. Weight in a distant band can pull a mark far out, and the centre too.", "The shares of the highest filled and the lowest empty state are means over any states that are degenerate with them. Those within 0.3 eV can differ, since a flatter band nearby can outweigh that state.", "The rest of the states lies in shells that aren't named, such as most elements' outer s, or in no orbital, as between the atoms. Most metals' empty p shells aren't projected on, so their neighbours' counts and shares take in part of that weight.", "These states are calculated without spin–orbit coupling, which would split Bi 6p.", "The remaining notes are on the crystal's structure and ground state.", "A crystal with this formula and space group has been made, but this one began from another, predicted structure, and needn't have the same arrangement of atoms.", "The gap in r²SCAN+rVV10 is typically 20 to 30% too narrow, by our tests."], "values": {"filled_shells": {"Bi 6s": {"electrons_per_atom": 1.7, "centre_eV": -8.3, "lower_mark_eV": -10.3, "upper_mark_eV": -1.4}, "Bi 6p": {"electrons_per_atom": 1.3, "centre_eV": -3.56, "lower_mark_eV": -5.5, "upper_mark_eV": -1.3}, "Nb 4d": {"electrons_per_atom": 2.5, "centre_eV": -4.41, "lower_mark_eV": -6.2, "upper_mark_eV": -2.3}, "O 2p": {"electrons_per_atom": 4.9, "centre_eV": -2.91, "lower_mark_eV": -5.6, "upper_mark_eV": -0.9}}, "shares_within_0.3_eV_of_the_valence_band_top_percent": {"O 2p": 82, "Bi 6s": 11, "Bi 6p": 4, "Nb 4d": 1, "the rest": 2}, "shares_within_0.3_eV_of_the_conduction_band_bottom_percent": {"Nb 4d": 87, "O 2p": 11, "Bi 6p": 1, "the rest": 2}, "shares_of_the_highest_filled_state_percent": {"O 2p": 99, "the rest": 1}, "shares_of_the_lowest_empty_state_percent": {"Nb 4d": 90, "O 2p": 9, "Bi 6p": 1, "the rest": 1}}, "structure": {"cell": {"a": 21.429, "b": 5.459, "c": 5.53}, "sites": [["Bi", "2a", 0, 0, 0], ["Bi", "4c", 0.257, 0.0097, 0.0581], ["Bi", "4c", 0.3765, 0.5207, 1.0155], ["Nb", "2b", 0.5, 0, 0.0751], ["Nb", "4c", 0.1093, 0.0004, 0.5808], ["O", "2a", 0, 0, 0.6177], ["O", "4c", 0.0885, 0.2447, 0.8528], ["O", "4c", 0.0904, 0.7288, 0.3682], ["O", "4c", 0.1919, 0.0082, 0.5864], ["O", "4c", 0.3063, 0.7495, 0.3251], ["O", "4c", 0.3084, 0.2444, 0.3134], ["O", "4c", 0.4117, 0.5922, 0.6356], ["O", "4c", 0.4804, 0.2459, 0.3635]], "relaxed_in": "r²SCAN+rVV10", "starting_structure": "a calculated one from the Alexandria database"}, "ground_state": {"method": "r²SCAN+rVV10", "program": "our DFT code", "energy_above_hull_meV_per_atom": 14, "magnetic_order": "none"}, "run_times": {"this_property": ["Our DFT code, r²SCAN+rVV10 single point with density of states (46 atoms, 75 k-points, 300-point k-mesh for the density of states): 3.9 min on 16 vCPUs (AMD EPYC)."]}}